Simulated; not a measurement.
{"conductor": "W (bcc)", "boundary": "Σ21 (4-21)[11-2] symmetric tilt boundary", "disorientation_deg": 44.4, "series": ["The resistance of grain boundaries in W (bcc): symmetric tilt about [11-2]", "The resistance of the Σ21 (4-21)[11-2] symmetric tilt boundary in cubic conductors"], "method": "Landauer transmission at zero bias between two semi-infinite perfect crystals, from plane-wave PAW DFT in our DFT code, in r²SCAN, PBEsol, LAK (the meta-GGA of Lebeda, Aschebrock and Kümmel) and PBEsol+SOC (with spin–orbit coupling), all on one structure. The junction's potential comes from a slab of 141 atoms, with about 15 Å or more of each crystal, k-points that span 38 Å or more, a Gaussian smearing of 0.1 eV and no search for lower electronic states. Each crystal's potential comes from a bulk run of its own. The plane waves fade out smoothly around 330 eV in r²SCAN, 330 eV in PBEsol, 570 eV in LAK and 330 eV in PBEsol+SOC. The conductance per area, G, is averaged over the electrons' energies at 300 K, with the atoms at rest, and is summed over 690 inequivalent k-points in r²SCAN, which the program refined. With G₁ and G₂ the perfect crystals' ballistic conductances, the specific resistance is 1/G − (1/G₁ + 1/G₂)/2, a formula that takes the arriving electrons' directions to be randomised. 1 fΩ m² is 10⁻¹⁵ Ω m². In r²SCAN, PBEsol, LAK and PBEsol+SOC we left out the program's second self-consistent run, at 300 K and on refined k-points.", "structure_found_by": "The clean boundary is flat, ordered and at 0 K. 1,041 trials on interatomic potentials, ranked by the learned potential PET-MAD, proposed its forms. r²SCAN relaxed the best in a periodic bicrystal, whose boundaries are about 13 Å apart, and this is the lowest that ended soundly, or the simplest that ties with it. It was then set between two perfect crystals at r²SCAN's lattice, which were held at the offset of that bicrystal's grains, and r²SCAN relaxed the 19 Å between them again, in a slab with about 7 Å or more of each.", "tests": "On 15 ordered grain boundaries in 11 conductors, 25 Å of each crystal in the slab changed the resistance by at most 0.5%. Relaxing a region about 10 Å thicker around each of those boundaries changed its resistance by at most 2%. As a second code, SIESTA with TBtrans repeated 200 of our smaller ordered boundaries in PBEsol, on the same structures and by the same formula. Of those, 95 had a guest, and 183 were drawn at random. It gave no result on 2 more. Our DFT code's whole resistance differed from SIESTA's by a median 1.3%, and by at most 20%.", "lab_check": "This method missed its lab check. As a share of what measured polycrystals show for each boundary crossed, which is itself uncertain by up to twofold, the median resistance of clean coincidence boundaries was about 90% in Al, 20% in Cu and 20% in Ni. Against less certain measurements it was about 50% in Au and 80% in Mo. Aluminium's coherent twin resisted 9 times as much as in its one measurement, in each of two programs. Earlier studies by this method missed too, as real boundaries in bulk metals resisted more than the calculated ones.", "doubts": ["Some of these results are doubtful; see the notes after them."], "results": {"r²SCAN": {"specific_resistance_fOhm_m2": 1.47, "conductance_per_fOhm_m2": 0.3766, "perfect_crystal's_ballistic_conductance_per_fOhm_m2": 0.847, "percent_of_channels_reflected": 55.5, "program's_estimate_of_the_k_sum's_error_in_the_conductance_percent": 0.9}, "PBEsol": {"specific_resistance_fOhm_m2": 1.37, "conductance_per_fOhm_m2": 0.4095, "perfect_crystal's_ballistic_conductance_per_fOhm_m2": 0.93, "percent_of_channels_reflected": 56.0, "program's_estimate_of_the_k_sum's_error_in_the_conductance_percent": 0.9}, "LAK": {"specific_resistance_fOhm_m2": 1.64, "conductance_per_fOhm_m2": 0.3341, "perfect_crystal's_ballistic_conductance_per_fOhm_m2": 0.742, "percent_of_channels_reflected": 54.9, "program's_estimate_of_the_k_sum's_error_in_the_conductance_percent": 0.9}, "PBEsol+SOC": {"specific_resistance_fOhm_m2": 1.65, "conductance_per_fOhm_m2": 0.3433, "perfect_crystal's_ballistic_conductance_per_fOhm_m2": 0.789, "percent_of_channels_reflected": 56.5, "program's_estimate_of_the_k_sum's_error_in_the_conductance_percent": 0.8}}, "range_across_methods_as_percent_of_their_mean": 18.2, "resistivity_that_one_such_boundary_across_a_line_every_10_nm_would_add_uOhm_cm": {"r²SCAN": 14.7, "PBEsol": 13.7, "LAK": 16.4, "PBEsol+SOC": 16.5}, "copper_calculated_likewise": {"boundary": "Σ5 (210)[001] symmetric tilt boundary", "specific_resistance_fOhm_m2": {"r²SCAN": 0.142, "PBEsol": 0.14, "LAK": 0.146}, "this_boundary's_over_that": {"r²SCAN": 10, "PBEsol": 9.8, "LAK": 11}}, "the_boundary": {"about": "In r²SCAN, for the clean boundary in the periodic bicrystal. A bond joins atoms within 3.83 Å. An atom is disturbed if its neighbours lie, as a root mean square, over a tenth of the shortest bond from their places in either grain.", "lattice_constants_A": [3.169, 3.169, 3.169], "energy_J_m2": 2.845, "excess_volume_A3_per_A2": 0.33, "repeat's_area_A2": 46.0, "the_boundary's_plane_is": "no mirror or glide plane", "disturbed_atoms_per_nm2": 32.6, "net_bonds_missing_per_nm2": 13.0, "shortest_distances_A": {"bicrystal": {"W–W": 2.47}, "bulk": {"W–W": 2.74}}}, "its_electrons": {"method": "r²SCAN", "percent_reflected_at_0.15_eV_below_the_Fermi_level_at_it_and_0.15_eV_above": [53, 56, 59], "least_and_most_Bader_charge_e": {"between_the_crystals": {"W": [-0.19, 0.14]}, "in_the_lower_crystal": {"W": 0.01}}}, "structure": {"repeat_in_the_plane_A": [[3.8812, 5.9286, 0.0], [-3.8812, 5.9286, 0.0]], "lower_crystal": {"fills_the_heights_below_A": 3.527, "vectors_A": [[-3.8812, 5.9286, 0.0], [-3.8812, -5.9286, 0.0], [2.5875, 0.8469, 0.3458]], "atoms_A": [["W", 0.781, 3.688, 6.466]]}, "atoms_between_A": [["W", -0.513, 2.841, 3.698], ["W", 2.078, 3.689, 4.042], ["W", 0.784, 10.464, 4.389], ["W", -0.509, 5.381, 4.736], ["W", 2.076, 6.228, 5.076], ["W", -3.096, 7.075, 5.426], ["W", -0.51, 7.922, 5.772], ["W", -1.807, 2.838, 6.118], ["W", 0.781, 3.687, 6.461], ["W", -0.509, 10.465, 6.816], ["W", -1.812, 5.385, 7.163], ["W", 0.774, 6.228, 7.505], ["W", -0.522, 1.142, 7.845], ["W", -1.808, 7.917, 8.192], ["W", 0.771, 8.771, 8.544], ["W", -0.534, 3.688, 8.849], ["W", 2.089, 4.531, 9.218], ["W", -3.107, 5.377, 9.636], ["W", -0.52, 6.252, 9.938], ["W", 2.065, 7.064, 10.237], ["W", 0.803, 1.965, 10.547], ["W", -0.528, 8.779, 11.034], ["W", -1.809, 3.731, 11.261], ["W", 0.83, 4.502, 11.475], ["W", 3.309, 5.279, 12.196], ["W", -1.911, 6.316, 12.608], ["W", 0.701, 7.126, 12.699], ["W", -0.526, 2.0, 12.748], ["W", 0.481, 4.73, 13.94], ["W", -2.136, 3.923, 14.028], ["W", -0.781, 8.982, 14.19], ["W", 0.599, 2.221, 14.938], ["W", 1.824, 7.292, 15.139], ["W", -0.801, 6.481, 15.409], ["W", -3.389, 5.598, 15.693], ["W", 1.832, 4.774, 16.161], ["W", -0.817, 3.934, 16.53], ["W", 0.5, 9.009, 16.785], ["W", -2.056, 8.155, 17.193], ["W", -0.788, 1.382, 17.525], ["W", 0.504, 6.472, 17.866], ["W", -2.09, 5.62, 18.194], ["W", 3.104, 4.776, 18.544], ["W", 0.512, 3.935, 18.904], ["W", 1.799, 9.012, 19.244], ["W", -0.776, 8.167, 19.598], ["W", 0.51, 1.391, 19.932], ["W", 1.807, 6.473, 20.283], ["W", -0.782, 5.628, 20.63], ["W", 0.516, 10.709, 20.974], ["W", 1.809, 3.932, 21.322], ["W", -0.777, 3.085, 21.665], ["W", 0.516, 8.169, 22.012], ["W", -2.072, 7.321, 22.358], ["W", 3.098, 6.475, 22.702]], "upper_crystal": {"fills_the_heights_above_A": 22.873, "vectors_A": [[3.8812, -5.9286, 0.0], [3.8812, 5.9286, 0.0], [-2.5875, -0.8469, 0.3458]], "atoms_A": [["W", -0.781, 8.169, 19.589]]}}, "notes_on_the_results": {"doubts": ["In the transmission's longer slab r²SCAN leaves a force of 0.11 eV/Å on a relaxed atom."]}, "run_times": ["r²SCAN relaxation between two leads, in our DFT code (95 atoms): 150 s on 32 vCPUs (AMD EPYC).", "r²SCAN transmission in our DFT code (141 atoms): 207 s on one H100.", "PBEsol transmission in our DFT code (141 atoms): 1,891 s on 32 vCPUs (AMD EPYC).", "LAK transmission in our DFT code (141 atoms): 208 s on one H100.", "PBEsol+SOC transmission in our DFT code (141 atoms): 1,219 s on one H100."]}